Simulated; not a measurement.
{"formula": "Ca3Co4Ga2", "space_group": "C2/m", "property": "Bader charges", "method": {"name": "r²SCAN, with Bader's analysis of the density", "program": "our DFT code", "known_error": "In our tests on over 100 crystals, our DFT code's and VASP's mean charges of an element differed by 0.01 e in the median, and by about 0.3 e at most, in perchlorates, where our DFT code's match a calculation with all the electrons."}, "notes": ["Sites are numbered by element in the order of the structure's list, and are given only where an element's atoms differ by 0.05 e or more.", "A Bader charge is not an oxidation state: in a salt it's usually smaller, and in an alloy it also counts how the atoms share the space.", "Our own script averages the atoms' charges, and gives any maximum of the density on a bond between two like atoms of a non-metal or metalloid to those atoms.", "Electrons between the atoms, as in an electride, count as an atom's unless the density has a maximum there.", "The remaining notes are on the crystal's structure and ground state.", "r²SCAN puts the magnetic metals Cr, Fe and Co too low in energy beside many of their compounds, so one that has been made can seem unstable, most of all where that element is among its competing phases.", "r²SCAN can give a metal moments that are too large, or that the real one lacks, and can choose the wrong order."], "caution": "The crystal's structure or ground state is in some doubt; see the notes after the results.", "structure": {"cell": {"a": 10.455, "b": 4.179, "c": 8.151, "beta": 107.28}, "sites": [["Ca", "2a", 0, 0, 0], ["Ca", "4i", 0.3752, 0, 0.6227], ["Co", "4i", 0.0851, 0, 0.6332], ["Co", "4i", 0.2399, 0, 0.9214], ["Ga", "4i", 0.3211, 0, 0.2329]], "relaxed_in": "r²SCAN", "starting_structure": "a calculated one from the Open Quantum Materials Database"}, "values": {"mean_charges_e": {"Ca": 1.32, "Co": -0.73, "Ga": -0.51}, "charges_of_unlike_sites_e": {"Co1": -0.87, "Co2": -0.6}, "mean_basin_volumes_Å3": {"Ca": 14.9, "Co": 20.4, "Ga": 21.9}}, "ground_state": {"method": "r²SCAN", "program": "our DFT code", "energy_above_hull_meV_per_atom": 128, "magnetic_order": "ferromagnetic", "kind_of_order_is_decided_in_this_method": false}, "notes_on_the_results": {"notes": ["The remaining notes are on the crystal's structure and ground state.", "The magnetic order is undecided, since the lowest states are too close to rank with confidence."]}, "run_times": {"this_property": ["Our DFT code, r²SCAN single point with Bader charges (9 atoms, 576 k-points, spin-polarised): 56 s on 16 vCPUs (AMD EPYC)."]}}